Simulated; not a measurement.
{"formula": "La2BiH2I", "space_group": "P-3m1", "property": "refractive index and optical absorption", "method": {"name": "r²SCAN with spin–orbit coupling, by independent particles, with the shift that would give HSE06's gap without the coupling, and without excitons, local fields or phonons", "program": "dft", "known_error": "In our tests it missed 15 measured gaps of compounds of Tl, Pb or Bi by 0.4 eV on average, mostly too low, and eight refractive indices were 4% too high."}, "notes": ["Each transition is smeared by 0.1 eV, which limits how well an onset is placed.", "r²SCAN misplaces the f levels of La, so the transitions from or to them are unreliable.", "The remaining notes are on the crystal's structure and ground state.", "Without spin–orbit coupling, the gap in r²SCAN of a compound of Pb, Bi or Po can be far wider than the real one, as it is in PbTe and Bi₂Te₃.", "With spin–orbit coupling a gap in r²SCAN is usually too narrow, so it needn't be nearer the real one than the gap without."], "values": {"refractive_index_at_long_wavelengths": 3.16, "electronic_permittivity": 9.98, "refractive_index_at_589_nm": 3.29, "refractive_index_at_589_nm_by_polarisation": {"across c": 3.16, "along c": 3.58}, "birefringence_at_long_wavelengths": 0.011, "birefringence_at_589_nm": 0.418, "abbe_number": null, "onset_of_direct_absorption_at_1_per_μm_eV": 1.34, "onset_above_band_gap_eV": 0.09, "onset_of_direct_absorption_at_10_per_μm_eV": 1.7, "direct_absorption_at_589_nm_per_μm": 21, "efficiency_of_an_ideal_solar_cell_0.5_μm_thick_by_direct_absorption_percent": 30.2}, "structure": {"cell": {"a": 4.289, "c": 9.192}, "sites": [["La", "2d", "1/3", "2/3", 0.2288], ["Bi", "1a", 0, 0, 0], ["H", "2d", "1/3", "2/3", 0.746], ["I", "1b", 0, 0, 0.5]], "relaxed_in": "r²SCAN", "starting_structure": "a calculated one from the Alexandria database"}, "ground_state": {"method": "r²SCAN", "program": "dft", "energy_above_hull_meV_per_atom": 53, "magnetic_order": "none"}, "notes_on_the_results": {"notes": ["Every transition is moved up by 0.30 eV, which without the coupling would make the least direct gap 1.58 eV, as in HSE06. The coupling narrows r²SCAN's least direct gap by 0.33 eV, to 0.95 eV, which the shift makes 1.25 eV. It narrows r²SCAN's band gap by 0.33 eV, and the same change turns the 1.58 eV in HSE06 into 1.25 eV.", "Some polarisation reaches 1 per μm at 1.30 eV, and at 1.53 eV all of them do, a spread of 0.23 eV. By axis, it is first reached at 1.30 eV across c and 1.53 eV along c.", "Up to 8 eV, the mean ε₂, smoothed by 0.1 eV, has peaks of 7.9 at 1.9 eV, 9.4 at 3.6 eV and 10 at 4.8 eV.", "Light of 589 nm lies above the direct gap, so the index there is the real part of a complex one, which we haven't tested and which can change fast with the wavelength. The mean index doesn't rise from 656 nm to 486, where it is 3.72 and 3.44, so it has no Abbe number.", "Sunlight (AM1.5G) offers 37.5 mA/cm² above the band gap of 1.25 eV, of which a film 500 nm thick on a mirror, with no reflection at its front, absorbs 34.4. With only the radiative loss of a perfect absorber with that gap, a film's efficiency would be 30.2%.", "Without the coupling, by the same functional and shift, absorption would reach 1 per μm at 1.63 eV, which is 0.05 eV above its band gap of 1.58 eV; the spread between polarisations would be 0.27 eV; at 589 nm the absorption would be 21 per μm and the index 3.75; a film's efficiency would be 29.1%."]}, "run_times": {"this_property": ["r²SCAN single point (6 atoms, 81 k-points): 5 s on 4 vCPUs (Intel Xeon).", "HSE06 single point with band energies (6 atoms, 144 k-points, bands at 4 k-points): 35 s on 16 vCPUs (Intel Xeon).", "r²SCAN+SOC single point with band energies (6 atoms, 81 k-points, with a search for the band edges over many further k-points): 8 s on 16 vCPUs (Intel Xeon).", "r²SCAN+SOC single point with independent-particle optics (6 atoms, 243 k-points, 15,552-point k-mesh for the optics, 160 bands): 8.7 min on 16 vCPUs (Intel Xeon).", "r²SCAN single point with independent-particle optics (6 atoms, 243 k-points, 15,552-point k-mesh for the optics, 80 bands): 75 s on 16 vCPUs (Intel Xeon).", "r²SCAN single point with independent-particle optics (6 atoms, 144 k-points, 80 bands, k·p interpolation between the k-points): 49 s on 4 vCPUs (Intel Xeon).", "Together these used 2.9 vCPU-hours."]}}